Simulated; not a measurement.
{"formula": "Mg2SnGeP4", "space_group": "I-4", "property": "relaxed structure and formation energy", "method": {"name": "r²SCAN", "program": "dft", "known_error": "On compounds other than oxides and halides in our tests, it missed measured formation enthalpies by 0.06 eV per atom and volumes by 1.6% on average. Its competing phases and elements may have used any of our builds. Put on one zero, their energies agreed within 0.13 meV per atom in nine of ten, but about one magnetic run in fifty ended in another state."}, "notes": ["A learned potential took the relaxation's first steps, and DFT finished it. No distortion of lower symmetry was looked for, except any that an order of spins or orbitals brings, so the crystal may be unstable against one.", "The values with spin–orbit coupling rest on a further run, with no atom moved. All the others leave it out.", "The hull is built from a list of measured and predicted phases of these elements, in the same method. Most of those were relaxed by a learned potential and then loosely by DFT, which in a few left the potential's cell as it was.", "A label such as Mg1 counts that element's sites, in the structure's order.", "Our list of phases has no other structure of this formula, so none was compared.", "The gap in r²SCAN is typically 20 to 30% too narrow, by our tests."], "values": {"formation_energy_eV_per_atom": -0.404, "energy_above_hull_meV_per_atom": 7, "cohesive_energy_eV_per_atom": 3.42, "band_gap_eV": 1.88, "gap_is_direct": false, "least_direct_gap_eV": 1.9, "density_g_per_cm3": 3.21, "volume_Å3_per_atom": 23.52, "magnetic_order": "none", "formation_energy_with_spin_orbit_eV_per_atom": -0.403, "band_gap_with_spin_orbit_eV": 1.87, "least_direct_gap_with_spin_orbit_eV": 1.89, "dimensions_of_bonding": 3, "is_polar": false, "nearest_neighbours_Å": {"Ge–P": 2.34, "Sn–P": 2.52, "Mg–P": 2.53}, "neighbours": {"Mg1": "4 P at 2.53 Å [MgP₄ tetrahedron]", "Mg2": "4 P at 2.56 Å [MgP₄ tetrahedron, angles 105 to 118°]", "Sn": "4 P at 2.52 Å [SnP₄ tetrahedron]", "Ge": "4 P at 2.34 Å [GeP₄ tetrahedron]", "P": "1 Ge at 2.34 Å, 1 Sn at 2.52 Å and 2 Mg at 2.53 and 2.56 Å"}, "lowest_mixture_of_other_formulas": [{"formula": "MgSnP2", "space_group": "I-42d", "share_of_atoms": 0.5, "formation_energy_eV_per_atom": -0.415, "structure_is_from": "the Materials Project"}, {"formula": "MgP4", "space_group": "P2_1/c", "share_of_atoms": 0.25, "formation_energy_eV_per_atom": -0.399, "structure_is_from": "the Materials Project"}, {"formula": "Mg3P2", "space_group": "Ia-3", "share_of_atoms": 0.125, "formation_energy_eV_per_atom": -0.824, "structure_is_from": "the Materials Project"}, {"formula": "Ge", "share_of_atoms": 0.125}], "energy_above_that_mixture_meV_per_atom": 7}, "structure": {"cell": {"a": 5.827, "c": 11.085}, "sites": [["Mg", "2a", 0, 0, 0], ["Mg", "2c", 0, 0.5, 0.25], ["Sn", "2b", 0, 0, 0.5], ["Ge", "2d", 0, 0.5, 0.75], ["P", "8g", 0.2329, 0.2652, 0.6309]], "relaxed_in": "r²SCAN", "before_relaxation": {"source": "a calculated one from the Open Quantum Materials Database", "space_group": "I-4", "cell": {"a": 5.872, "c": 11.126}, "sites": [["Mg", "2a", 0, 0, 0], ["Mg", "2c", 0, 0.5, 0.25], ["Sn", "2b", 0, 0, 0.5], ["Ge", "2d", 0, 0.5, 0.75], ["P", "8g", 0.2346, 0.2652, 0.6309]]}}, "notes_on_the_results": {"notes": ["Through its 4 P, each Mg shares corners with 4 Mg (Mg–P–Mg 104°), 4 Sn and 4 Ge. Through its 4 P, Sn shares corners with 8 Mg and 4 Ge. Through its 4 P, Ge shares corners with 8 Mg and 4 Sn.", "The formation energy is relative to hcp Mg, grey Sn, diamond Ge and black P (measured enthalpies usually start from red P or else from white P, which lies higher).", "No moments survive from a start with parallel spins.", "The band gap is indirect, from Γ to a point near k = (0.02, 0.14, 1). The least direct gap lies at Γ. Here k is in the reciprocal axes of the conventional cell."]}, "run_times": {"relaxation_and_ground_state": ["The learned potential PET-MAD, first guess at the structure, which DFT may not use (8 atoms): 10 s on 4 vCPUs (Intel Xeon).", "r²SCAN single point, 3 runs (8 atoms): from 4 s (32 k-points) to 15 s (200 k-points) on 4 vCPUs, summing to 29 s.", "r²SCAN relaxation (8 atoms, 4×4×4 k-mesh, 5 steps): 5 s on 16 vCPUs (AMD EPYC).", "r²SCAN single point with band energies, 3 runs (8 atoms, 4×4×4 k-mesh): from 8 s (bands at 27 k-points) to 11 s (bands at 62 k-points) on 4 vCPUs (Intel Xeon), summing to 27 s.", "r²SCAN+SOC single point with band energies (8 atoms, 32 k-points, bands at 9 k-points): 11 s on 4 vCPUs (Intel Xeon 6975P-C).", "Together these used 6.5 vCPU-minutes."]}}